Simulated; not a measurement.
{"formula": "MgZrMoO6", "space_group": "P4_2nm", "property": "band gap", "method": {"name": "HSE06, without phonons or spin–orbit coupling, but for the values that name the coupling", "program": "dft", "known_error": "In our tests on 25 oxides of early transition metals to which it gave 2 to 4 eV, HSE06 missed the measured gap, mostly an edge of absorption, by 0.4 eV on average, and was usually too wide."}, "values": {"band_gap_eV": 3.03, "gap_type": "direct", "valence_top_at": "Γ", "conduction_bottom_at": "Γ", "least_direct_gap_eV": 3.03, "band_gap_with_spin_orbit_eV": 3.03}, "structure": {"cell": {"a": 4.747, "c": 9.249}, "sites": [["Mg", "2a", 0, 0, 0], ["Zr", "2a", 0, 0, 0.332], ["Mo", "2a", 0, 0, 0.6672], ["O", "4c", 0.1907, 0.1907, 0.5159], ["O", "4c", 0.1907, 0.1907, 0.8224], ["O", "4c", 0.2125, 0.2125, 0.1694]], "relaxed_in": "r²SCAN", "starting_structure": "a calculated one from the Alexandria database"}, "ground_state": {"method": "r²SCAN", "program": "dft", "energy_above_hull_meV_per_atom": 105, "band_gap_eV": 2.11, "magnetic_order": "none"}, "notes_on_the_results": {"notes": ["Spin–orbit coupling doesn't change the gap in r²SCAN on this structure, and so is taken not to change HSE06's."]}, "run_times": {"this_property": ["HSE06 single point with band energies (18 atoms, 75 k-points, bands at 6 k-points): 33 s on 16 vCPUs (AMD EPYC).", "r²SCAN+SOC single point with band energies (18 atoms, 75 k-points, with a search for the band edges over many further k-points): 30 s on 16 vCPUs (AMD EPYC).", "Together these used 17 vCPU-minutes.", "Of these, the runs added for a study of the band edges with spin–orbit coupling (methods run: r²SCAN+SOC) used 8.0 vCPU-minutes.", "A calculation may also rest on runs that weren't added for it."]}}